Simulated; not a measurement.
{"step": "Al(CH3)* + H* → Al* + CH4*", "face": "θ-CuAl₂(001)", "about": "Part of a network of reactions for the thermal atomic layer deposition of CuAl2 on itself. The slab was cut from the crystal at rev-vdW-DF2's lattice (a = 6.044, c = 4.870 Å), and is 7.1 Å thick, with its lowest 55% of atoms held and Al outermost. In rev-vdW-DF2 it had the lowest surface energy of 29 endings of 9 low-index faces that aren't polar, each in its smallest cell, at chemical potentials midway between those of the film's equilibria with its two neighbouring solids. In rev-vdW-DF2's tests of this slab with Cl, CO and an adatom, a finer k-mesh than the energies' moved an energy of adsorption by up to 0.07 eV (5.8%), a wider cell (where the site was the same) by 0.02 eV (1.8%), and more held layers by 0.10 eV (8.0%), where the percentages are of those energies' mean size. The film is taken to be this form of the crystal, though it may grow in another, or be amorphous.", "method": "Plane-wave PAW DFT in our DFT code. rev-vdW-DF2 made the structures and vibrations, from starts that learned potentials proposed, and r²SCAN+rVV10, optB88-vdW and RPBE are single points on those structures. optB88-vdW is close kin to rev-vdW-DF2, so their agreement shows little, and RPBE has no dispersion, so it binds large fragments too weakly. A star marks what is adsorbed. Each fragment is alone in its cell on a clean face, where a film that grows is crowded and rough. Energies are electronic, with no zero-point energy unless they say so. The slab is Al64Cu24, with its lowest 48 atoms held, in a cell of 1.46 nm² by 25 Å, with a dipole correction. Its k-mesh is 3×3 for structures and 3×3 for energies, which are extrapolated from a Gaussian smearing of 0.2 eV. Each energy had a search for lower electronic states. rev-vdW-DF2's also tested for a magnet, and the other methods have spin only where it found one. Wavenumbers are with the slab held still, so by the reduced mass the stretch of a bond to one of its atoms is too low, by up to about half where that atom is much the lighter. Reactants and products are each at their lowest found, and apart, from runs that aren't among those timed here. Atoms count as bonded within 1.22 times the sum of their covalent radii plus 0.1 Å, and hollows of different stacking aren't told apart.", "search": "The learned potential PET-MAD began 18 scans and 40 guesses with the bonds half made, and refined the lowest, which it also tried at 24 other places. Another learned potential climbed from 32 copies of the lowest tops. DFT tried 4 of the lowest paths, and a lower one may exist. Moves between sites and conformers are taken to be faster than the step. One calculator jumped between all these structures, which is the likely cause of any warning on its trajectory's energy.", "known_errors": ["Against 15 barriers of small molecules on Ru, Rh, Ir and NiAl, derived from measurements (three are those of functionals that match molecular beams, one of them RPBE), the mean absolute error was 0.41 eV (46% of the mean size) in rev-vdW-DF2, 0.50 (55%) in r²SCAN+rVV10, 0.35 (39%) in optB88-vdW and 0.16 (18%) in RPBE. On average rev-vdW-DF2 put the 7 from the gas 0.56 eV (77%) too low, the 5 splittings on the surface 0.29 eV (31%) too low and the 3 recombinations 0.28 eV (22%) too high. In rev-vdW-DF2, 29 differences between them of over 0.2 eV (0.87 on average) were 58% off, and 86% had the right sign. So rev-vdW-DF2 missed our pass mark (0.2 eV and 25%, with differences under 50% off and 85% right in sign). RPBE met it. Trends between faces are barely tested. No measured case had a halogen, a precursor or a large ligand, or was on Mo or a silicide.", "In all 26 whole reactions that were checked against tabulated enthalpies (of metal halides, carbonyls and RuO₄), all four methods put the way from the gaseous precursor to the film too far uphill, by a mean 1.6 to 1.9 eV a molecule (47% to 57% of the mean size). Their spread doesn't show this error, and how it's shared among the steps is unknown.", "A random 162 steps were searched again on PET-MAD alone, about three times as hard and from another seed. In rev-vdW-DF2 its top was over 0.1 eV lower (about 14% of a typical barrier) in 24, and that much higher in 11. Only 10 of the lower ones were converged saddles that lead to the products, and those were at most 0.5 eV lower.", "As a test of the program alone, VASP made r²SCAN+rVV10 single points on the same structures for 1099 steps of smaller fragments without spin. Its barriers differed from our DFT code's by a mean 0.004 eV (0.6% of their mean size), and by at most 0.03."], "outcome": "The top is a saddle that was converged on DFT's forces, with a negative curvature along its mode. DFT relaxations from its two sides gave the structures before and after it. Those could stop at 0.05 eV/Å, so either may be a shelf and no true minimum.", "top_above_the_reactants_eV": {"rev-vdW-DF2": 1.43, "r²SCAN+rVV10": 1.56, "optB88-vdW": 1.45, "RPBE": 1.43, "range": "0.13 eV, 9% of their mean size (0.13 eV without RPBE)"}, "reaction_energy_eV": {"rev-vdW-DF2": -0.4, "r²SCAN+rVV10": -0.33, "optB88-vdW": -0.36, "RPBE": -0.51, "range": "0.18 eV, 45% of their mean size (0.07 eV without RPBE)", "signs": "agree"}, "rates": {"about": "By transition-state theory, at kT/h over the highest in free energy of the top and the two sides, with no tunnelling, diffusion or count of equivalent paths. Where two fragments meet, a constant is per site, and is to be multiplied by both coverages. The adsorbate's atoms vibrate harmonically on a rigid slab, with imaginary modes and those under 50 cm⁻¹ raised to that, which understates the entropy of what is loosely bound.", "°C": [200, 300, 400], "forward": {"rev-vdW-DF2_zero_point_change_to_the_top_eV": -0.01, "rev-vdW-DF2_prefactor_over_the_top_at_300_°C_per_s": "1.3e+12", "log10_rate_constant_per_s": {"rev-vdW-DF2": [-3.0, -0.4, 1.5], "r²SCAN+rVV10": [-4.5, -1.6, 0.5], "optB88-vdW": [-3.3, -0.6, 1.3], "RPBE": [-3.1, -0.4, 1.4], "range": [1.5, 1.2, 1.0], "range_without_RPBE": [1.5, 1.2, 1.0]}}, "backward": {"rev-vdW-DF2_zero_point_change_to_the_top_eV": -0.12, "rev-vdW-DF2_prefactor_over_the_top_at_300_°C_per_s": "3.2e+10", "log10_rate_constant_per_s": {"rev-vdW-DF2": [-7.6, -4.5, -2.3], "r²SCAN+rVV10": [-8.3, -5.0, -2.7], "optB88-vdW": [-7.5, -4.4, -2.2], "RPBE": [-8.8, -5.5, -3.1], "range": [1.3, 1.1, 0.9], "range_without_RPBE": [0.8, 0.6, 0.5]}}}, "in_rev-vdW-DF2": {"apart": {"Al(CH3)*": "Al to 4 Al and 1 Cu", "H*": "H to 1 Al", "Al*": "Al to 4 Al and 1 Cu", "CH4*": "no bond to the slab"}, "along_the_path": {"before": {"eV_against_the_top_on_the_structures_mesh": -1.66, "parting_Al1–C2_Å": 1.97, "forming_C2–H6_Å": 3.0, "bonded": "Al to 3 Al; H to 1 Al"}, "top": {"eV_against_the_top_on_the_structures_mesh": 0.0, "parting_Al1–C2_Å": 2.23, "forming_C2–H6_Å": 1.48, "bonded": "Al to 3 Al; H to 1 Al"}, "after": {"eV_against_the_top_on_the_structures_mesh": -1.26, "parting_Al1–C2_Å": 4.85, "forming_C2–H6_Å": 1.1, "bonded": "Al to 3 Al"}}, "at_the_top": {"bonds_to_the_slab_Å": {"Al1–Al(s)": [2.56, 2.61, 2.71], "H6–Al(s)": [2.03]}, "own_bonds_Å": {"Al1–C2": 2.23, "C2–H3": 1.1, "C2–H4": 1.1, "C2–H5": 1.1, "Al1–H6": 1.76}, "bader_charge_e": -0.24, "bader_charges_e": {"Al1": 0.56, "C2": -0.43, "H3": 0.03, "H4": 0.03, "H5": 0.04, "H6": -0.47}, "work_function_eV": {"clean": 4.06, "with_it": 3.84}, "largest_move_of_a_slab_atom_Å": 0.6, "wavenumbers_cm-1": "1274i 70 96 107 162 218 225 413 470 796 896 1139 1367 1397 1544 2928 2998 3049", "structure_Å": "Al1 0.00 0.00 2.05; C2 0.12 1.66 3.53; H3 -0.57 1.18 4.24; H4 1.15 1.60 3.90; H5 -0.17 2.72 3.46; H6 0.23 1.74 2.06; Al(s) -1.84 -0.36 0.31; Al(s) 0.46 1.76 0.04; Al(s) 1.58 -1.14 0.33"}}, "notes_on_the_results": {"doubts": ["The minimum just before the top, with the reactants side by side, lies 0.24 eV below them apart, so the barrier from there is that much higher."]}, "run_times": ["a search for a fragment's poses with the learned potential PET-MAD (93 atoms): 153 s on 16 vCPUs (AMD EPYC).", "a search for a step's saddles with the learned potential PET-MAD (94 atoms): 2,312 s on 16 vCPUs (AMD EPYC).", "rev-vdW-DF2 search for a saddle and its ends in our DFT code, with the learned potential PET-MAD choosing the steps, 2 runs (94 atoms): 806 to 1,815 s each on 16 vCPUs (AMD EPYC).", "rev-vdW-DF2 relaxation of a slab in our DFT code (88 atoms): 45 s on 16 vCPUs (AMD EPYC).", "rev-vdW-DF2 single point on a slab in our DFT code, with a search for lower electronic states, 3 runs (88 to 94 atoms): 29 to 325 s each on 16 vCPUs (AMD EPYC).", "r²SCAN+rVV10 single point on a slab in our DFT code, with a search for lower electronic states, 2 runs (88 to 94 atoms): 112 to 245 s each on 16 vCPUs (AMD EPYC).", "optB88-vdW single point on a slab in our DFT code, with a search for lower electronic states, 2 runs (88 to 94 atoms): 32 to 61 s each on 16 vCPUs (AMD EPYC).", "RPBE single point on a slab in our DFT code, with a search for lower electronic states, 2 runs (88 to 94 atoms): 34 to 43 s each on 16 vCPUs (AMD EPYC).", "searches for saddles and their ends with a learned potential, and not DFT (94 atoms): 12 s on one shared H100.", "rev-vdW-DF2 force constants of an adsorbate by finite differences in our DFT code (94 atoms): 1,170 s on 16 vCPUs (AMD EPYC)."]}